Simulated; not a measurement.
{"formula": "KCrF4", "space_group": "Cmcm", "property": "orbital make-up of the electronic states", "method": {"name": "r²SCAN+U (U = 1 eV on Cr), with Löwdin's projections of the states", "program": "our DFT code", "known_error": "In our tests on eleven compounds of Cr to Ni, VASP's U, which acts on other orbitals than our DFT code's, gave the d states 1 to 9 points more of the valence edge, in one made the lowest empty state another band's, and moved the d states' centre up by up to 0.4 eV and the anion's p down by up to 0.6 in the five where those were compared, while another choice of orbitals often changes a share by 10 to 60% of itself."}, "notes": ["Our DFT code projects the states on free atoms' orbitals, made orthogonal by Löwdin's method, and our own script averages over energy, so counts and shares are approximate.", "A shell's centre is the mean energy of the middle 80% of its filled states, over all its element's atoms, and its marks are the means around their 10% and 90% points. Its count includes its share of the bonds, so a formally empty shell has one too.", "What a shell has below the lowest energy that is counted, as in the 2s bands of N, O and F, is left out, so its count can be short.", "Energies are from the valence-band top, and states are counted down to −12 eV, or −17 for K 3p. A shell may have gaps between its marks, so its centre is a mean and needn't be a level. Weight in a distant band can pull a mark far out, and the centre too.", "The U lowers the filled states of the shell that it acts on and raises the empty ones, so these figures depend on its size.", "The shares of the highest filled and the lowest empty state are means over any states that are degenerate with them. Those within 0.3 eV can differ, since a flatter band nearby can outweigh that state.", "The rest of the states lies in shells that aren't named, such as most elements' outer s, or in no orbital, as between the atoms. Most metals' empty p shells aren't projected on, so their neighbours' counts and shares take in part of that weight.", "The remaining notes are on the crystal's structure and ground state.", "In our tests on five chlorides and bromides, the gap in r²SCAN with a U was up to 1.5 eV too narrow. We have tested no fluoride, whose gap may be several eV too narrow.", "r²SCAN+U can choose the wrong magnetic order, or give one to a crystal that really has none."], "structure": {"cell": {"a": 3.867, "b": 12.294, "c": 7.519}, "sites": [["K", "4c", 0, 0.2697, 0.25], ["Cr", "4a", 0, 0, 0], ["F", "4b", 0, 0.5, 0], ["F", "4c", 0, 0.0374, 0.25], ["F", "8f", 0, 0.1496, 0.5494]], "relaxed_in": "r²SCAN+U (U = 1 eV on Cr)", "starting_structure": "a calculated one from the Open Quantum Materials Database"}, "values": {"filled_shells": {"K 3p": {"electrons_per_atom": 6.0, "centre_eV": -10.74, "lower_mark_eV": -10.8, "upper_mark_eV": -10.7}, "Cr 3d": {"electrons_per_atom": 3.8, "centre_eV": -2.06, "lower_mark_eV": -5.2, "upper_mark_eV": 0.0}, "F 2p": {"electrons_per_atom": 5.7, "centre_eV": -3.4, "lower_mark_eV": -5.3, "upper_mark_eV": -2.0}}, "shares_within_0.3_eV_of_the_valence_band_top_percent": {"Cr 3d": 64, "F 2p": 32, "the rest": 4}, "shares_within_0.3_eV_of_the_conduction_band_bottom_percent": {"Cr 3d": 84, "F 2p": 7, "the rest": 10}, "shares_of_the_highest_filled_state_percent": {"Cr 3d": 63, "F 2p": 33, "the rest": 3}, "shares_of_the_lowest_empty_state_percent": {"Cr 3d": 86, "F 2p": 4, "the rest": 10}}, "ground_state": {"method": "r²SCAN+U", "program": "our DFT code", "energy_above_hull_meV_per_atom": 0, "magnetic_order": "antiferromagnetic"}, "notes_on_the_results": {"notes": ["The highest energy at which K 3p holds most of the states is −10.64 eV, and the next band begins 4.20 eV above that."]}, "run_times": {"this_property": ["Our DFT code, r²SCAN+U single point with density of states (24 atoms, 4×4×4 k-mesh, 576-point k-mesh for the density of states, spin-polarised): 88 s on 16 vCPUs (Intel Xeon)."]}}